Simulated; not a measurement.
{"formula": "CoAu2Zn8", "space_group": "Immm", "property": "electric field gradients and quadrupole couplings", "method": {"name": "r²SCAN", "program": "dft", "known_error": "These runs use the DFT code's usual PAW data, as the ground state did."}, "notes": ["The gradients are for atoms at rest. Vzz is the tensor's principal value of largest size. A coupling is the size of eQVzz/h, for the isotope's tabulated quadrupole moment Q (Stone, IAEA, INDC(NDS)-0833, 2021). A site's number counts its element's sites in the structure's order.", "Spin–orbit coupling is left out, which can move the gradients at and beside Au. In our tests it moved some heavy elements' by next to nothing, and Bi's in Bi₂Se₃ by over half.", "The gradients are those of the magnetic state, whose order, uneven filling of the orbitals or slight distortion can give a site a gradient or an asymmetry that the structure's symmetry forbids. Where it makes a site's atoms differ, the largest is given. An NQR line leaves out the hyperfine field of that order, which would split it.", "The remaining notes are on the crystal's structure and ground state.", "r²SCAN puts the magnetic metals Cr, Fe and Co too low in energy beside many of their compounds, so one that has been made can seem unstable, most of all where that element is among its competing phases.", "r²SCAN can give a metal moments that are too large, or that the real one lacks, and can choose the wrong order."], "caution": "Some of these results are doubtful; see the notes after them.", "structure": {"cell": {"a": 4.223, "b": 7.022, "c": 10.84}, "sites": [["Co", "2a", 0, 0, 0], ["Au", "4i", 0, 0, 0.2893], ["Zn", "4h", 0, 0.1983, 0.5], ["Zn", "4j", 0.5, 0, 0.1376], ["Zn", "8l", 0, 0.2932, 0.1363]], "relaxed_in": "r²SCAN", "starting_structure": "a calculated one from the Alexandria database"}, "values": {"sites": {"Co": {"Vzz_1e21_V_per_m2": -3.83, "asymmetry": 0.61, "isotope": "59Co", "quadrupole_coupling_size_MHz": 38.9, "highest_NQR_line_MHz": 8.01}, "Au": {"Vzz_1e21_V_per_m2": 11.4, "asymmetry": 0.47, "Vzz_axis": "at 42° to its shortest bond (to Zn)", "isotope": "197Au", "quadrupole_coupling_size_MHz": 151, "highest_NQR_line_MHz": 78.4}, "Zn1": {"Vzz_1e21_V_per_m2": 2.37, "asymmetry": 0.39, "isotope": "67Zn", "quadrupole_coupling_size_MHz": 7.0, "highest_NQR_line_MHz": 2.04}, "Zn2": {"Vzz_1e21_V_per_m2": 5.78, "asymmetry": 0.53, "isotope": "67Zn", "quadrupole_coupling_size_MHz": 17.1, "highest_NQR_line_MHz": 4.88}, "Zn3": {"Vzz_1e21_V_per_m2": 2.85, "asymmetry": 0.75, "isotope": "67Zn", "quadrupole_coupling_size_MHz": 8.41, "highest_NQR_line_MHz": 2.32}}}, "ground_state": {"method": "r²SCAN", "program": "dft", "energy_above_hull_meV_per_atom": 33, "magnetic_order": "antiferromagnetic"}, "notes_on_the_results": {"notes": ["By Löwdin's projections in the DFT code, Au's d orbitals hold 9.76 electrons, and dxy + dx²−y² − (dxz + dyz)/2 − dz² is −0.02, with z along the axis of Vzz. These counts move charge from anions to cations, so they compare only between sites with like neighbours, and to about 0.03 electron. A positive imbalance makes Vzz more positive, but uneven p orbitals, which aren't counted, often outweigh it.", "The gradient at Au is less sure than the known error says. Those of linear gold(I) were 11 to 38% too small, and those of square-planar gold(III) up to 1.9 mm/s off, most of all where the measured one is near zero.", "At Co, Zn1, Zn2 and Zn3, a coarser mesh of k-points may change the gradient by up to a quarter, or by 0.04 × 10²¹ V/m² where it is small.", "The remaining notes are on the crystal's structure and ground state.", "In its magnetic order, a distortion strains the crystal by up to 2.3% and shifts atoms by up to 0.10 Å, which is averaged out in the structure that is given."]}, "run_times": {"this_property": ["r²SCAN single point with electric field gradients (22 atoms, 576 k-points, spin-polarised): 3.6 min on 16 vCPUs (Intel Xeon).", "r²SCAN single point with electric field gradients on a coarser k-mesh as a check (22 atoms, 288 k-points, spin-polarised): 2.3 min on 16 vCPUs (Intel Xeon).", "r²SCAN single point (22 atoms, 288 k-points, spin-polarised): 3.1 min on 16 vCPUs (AMD EPYC).", "Together these used 2.4 vCPU-hours."]}}